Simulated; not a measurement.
{"step": "Ru(cyclo[CH2CHCHCHCHCH])(CO)3* → Ru(CO)3* + cyclo[CH2CHCHCHCHCH]*", "face": "Ru(10-11)", "about": "Part of a network of reactions for the thermal atomic layer deposition of Ru on itself. The slab was cut from the crystal at rev-vdW-DF2's lattice (a = 2.711, c = 4.276 Å), and is 6.5 Å thick, with its lowest 50% of atoms held. In rev-vdW-DF2 its surface energy is 10% above that of the lowest face that was tried, (0001). In rev-vdW-DF2's tests of this slab with Cl, CO and an adatom, a finer k-mesh than the energies' moved an energy of adsorption by up to 0.02 eV (1.0%), a wider cell (where the site was the same) by 0.008 eV (0.4%), and more held layers by 0.09 eV (4.8%), where the percentages are of those energies' mean size.", "method": "Plane-wave PAW DFT in our DFT code. rev-vdW-DF2 made the structures and vibrations, from starts that learned potentials proposed, and r²SCAN+rVV10, optB88-vdW and RPBE are single points on those structures. optB88-vdW is close kin to rev-vdW-DF2, so their agreement shows little, and RPBE has no dispersion, so it binds large fragments too weakly. A star marks what is adsorbed. Each fragment is alone in its cell on a clean face, where a film that grows is crowded and rough. Energies are electronic, with no zero-point energy unless they say so. The slab is Ru96, with its lowest 48 atoms held, in a cell of 1.59 nm² by 25 Å, with a dipole correction. Its k-mesh is 2×2 shifted for structures and 2×2 shifted for energies, which are extrapolated from a Gaussian smearing of 0.2 eV. Each energy had a search for lower electronic states. rev-vdW-DF2's also tested for a magnet, and the other methods have spin only where it found one. Wavenumbers are with the slab held still, so by the reduced mass the stretch of a bond to one of its atoms is too low, by up to about half where that atom is much the lighter. Reactants and products are each at their lowest found, and apart, from runs that aren't among those timed here. Atoms count as bonded within 1.22 times the sum of their covalent radii plus 0.1 Å, and hollows of different stacking aren't told apart.", "search": "The learned potential PET-MAD began 32 scans, and refined the lowest, which it also tried at 24 other places. Another learned potential climbed from 32 copies of the lowest tops. A second search began from a low pose of Ru(cyclo[CH2CHCHCHCHCH])(CO)3* that DFT had relaxed. DFT tried 4 of the lowest paths, and a lower one may exist. Moves between sites and conformers are taken to be faster than the step. One calculator jumped between all these structures, which is the likely cause of any warning on its trajectory's energy.", "known_errors": ["Against 15 barriers of small molecules on Ru, Rh, Ir and NiAl, derived from measurements (three are those of functionals that match molecular beams, one of them RPBE), the mean absolute error was 0.41 eV (46% of the mean size) in rev-vdW-DF2, 0.50 (55%) in r²SCAN+rVV10, 0.35 (39%) in optB88-vdW and 0.16 (18%) in RPBE. On average rev-vdW-DF2 put the 7 from the gas 0.56 eV (77%) too low, the 5 splittings on the surface 0.29 eV (31%) too low and the 3 recombinations 0.28 eV (22%) too high. In rev-vdW-DF2, 29 differences between them of over 0.2 eV (0.87 on average) were 58% off, and 86% had the right sign. So rev-vdW-DF2 missed our pass mark (0.2 eV and 25%, with differences under 50% off and 85% right in sign). RPBE met it. Trends between faces are barely tested. No measured case had a halogen, a precursor or a large ligand, or was on Mo or a silicide.", "In all 26 whole reactions that were checked against tabulated enthalpies (of metal halides, carbonyls and RuO₄), all four methods put the way from the gaseous precursor to the film too far uphill, by a mean 1.6 to 1.9 eV a molecule (47% to 57% of the mean size). Their spread doesn't show this error, and how it's shared among the steps is unknown.", "A random 162 steps were searched again on PET-MAD alone, about three times as hard and from another seed. In rev-vdW-DF2 its top was over 0.1 eV lower (about 14% of a typical barrier) in 24, and that much higher in 11. Only 10 of the lower ones were converged saddles that lead to the products, and those were at most 0.5 eV lower.", "As a test of the program alone, VASP made r²SCAN+rVV10 single points on the same structures for 1099 steps of smaller fragments without spin. Its barriers differed from our DFT code's by a mean 0.004 eV (0.6% of their mean size), and by at most 0.03."], "outcome": "The top is a saddle that was converged on DFT's forces, with a negative curvature along its mode. DFT relaxations from its two sides gave the structures before and after it. Those could stop at 0.05 eV/Å, so either may be a shelf and no true minimum.", "top_above_the_reactants_eV": {"rev-vdW-DF2": 0.52, "r²SCAN+rVV10": 0.6, "optB88-vdW": 0.44, "RPBE": 0.37, "range": "0.23 eV, 48% of their mean size (0.16 eV without RPBE)"}, "reaction_energy_eV": {"rev-vdW-DF2": -0.22, "r²SCAN+rVV10": -0.2, "optB88-vdW": -0.18, "RPBE": -0.15, "range": "0.07 eV, 37% of their mean size (0.04 eV without RPBE)", "signs": "agree"}, "rates": {"about": "By transition-state theory, at kT/h over the highest in free energy of the top and the two sides, with no tunnelling, diffusion or count of equivalent paths. Where two fragments meet, a constant is per site, and is to be multiplied by both coverages. The adsorbate's atoms vibrate harmonically on a rigid slab, with imaginary modes and those under 50 cm⁻¹ raised to that, which understates the entropy of what is loosely bound.", "°C": [200, 300, 400], "forward": {"rev-vdW-DF2_zero_point_change_to_the_top_eV": -0.03, "rev-vdW-DF2_prefactor_over_the_top_at_300_°C_per_s": "1.6e+13", "log10_rate_constant_per_s": {"rev-vdW-DF2": [7.9, 8.9, 9.6], "r²SCAN+rVV10": [7.0, 8.1, 8.9], "optB88-vdW": [8.8, 9.6, 10.2], "RPBE": [9.5, 10.2, 10.7], "range": [2.5, 2.1, 1.8], "range_without_RPBE": [1.8, 1.5, 1.3]}}, "backward": {"rev-vdW-DF2_zero_point_change_to_the_top_eV": 0.02, "rev-vdW-DF2_prefactor_over_the_top_at_300_°C_per_s": "1.0e+13", "log10_rate_constant_per_s": {"rev-vdW-DF2": [5.0, 6.4, 7.4], "r²SCAN+rVV10": [4.2, 5.7, 6.8], "optB88-vdW": [6.2, 7.4, 8.2], "RPBE": [7.3, 8.3, 9.0], "range": [3.1, 2.6, 2.2], "range_without_RPBE": [2.0, 1.7, 1.4]}}}, "in_rev-vdW-DF2": {"apart": {"Ru(cyclo[CH2CHCHCHCHCH])(CO)3*": "Ru to 4 Ru; C to 1 Ru (×6); O to 1 Ru (×2); C to 2 Ru", "Ru(CO)3*": "Ru to 4 Ru; C to 4 Ru; C to 2 Ru; O to 2 Ru", "cyclo[CH2CHCHCHCHCH]*": "C to 1 Ru (×5)"}, "along_the_path": {"before": {"eV_against_the_top_on_the_structures_mesh": -0.22, "parting_Ru1–C6_Å": 2.38, "bonded": "Ru to 4 Ru; C to 1 Ru (×7)"}, "top": {"eV_against_the_top_on_the_structures_mesh": 0.0, "parting_Ru1–C6_Å": 2.64, "bonded": "Ru to 4 Ru; C to 1 Ru (×5); C to 2 Ru"}, "after": {"eV_against_the_top_on_the_structures_mesh": -0.05, "parting_Ru1–C6_Å": 2.98, "bonded": "Ru to 4 Ru; C to 2 Ru (×2); C to 1 Ru (×5)"}}, "at_the_top": {"bonds_to_the_slab_Å": {"Ru1–Ru(s)": [2.57, 2.67, 2.71, 2.79], "C2–Ru(s)": [2.23], "C4–Ru(s)": [2.14], "C11–Ru(s)": [2.14], "C13–Ru(s)": [2.22, 2.46], "C15–Ru(s)": [2.01], "C19–Ru(s)": [2.06]}, "own_bonds_Å": {"C2–C4": 1.45, "C4–C6": 1.44, "C6–C8": 1.52, "C8–C11": 1.5, "C2–C13": 1.48, "C11–C13": 1.45, "Ru1–C15": 2.12, "C15–O16": 1.19, "Ru1–C17": 1.89, "C17–O18": 1.16, "Ru1–C19": 2.05, "C19–O20": 1.19}, "bader_charge_e": -0.95, "bader_charges_e": {"Ru1": 0.43, "C2": -0.15, "C4": -0.1, "C6": -0.14, "C8": 0.07, "C11": -0.11, "C13": -0.17, "C15": 0.69, "O16": -1.11, "C17": 0.9, "O18": -1.11, "C19": 0.71, "O20": -1.1}, "work_function_eV": {"clean": 5.2, "with_it": 5.04}, "d_band_centre_of_the_bonded_atoms_when_clean_eV": -1.37, "largest_move_of_a_slab_atom_Å": 0.15, "wavenumbers_cm-1": "47i 46 55 64 76 98 106 136 152 173 180 193 207 267 285 310 354 382 383 388 413 437 441 462 476 491 515 530 561 763 781 809 820 836 890 915 939 976 1037 1068 1074 1104 1149 1227 1264 1291 1331 1350 1369 1408 1715 1758 1962 2609 2681 2812 2875 2990 3021 3070", "structure_Å": "Ru1 0.00 0.00 1.76; C2 4.22 -2.46 1.83; H3 4.65 -3.46 2.04; C4 2.87 -2.22 2.29; H5 2.27 -3.03 2.70; C6 2.43 -0.85 2.37; H7 1.46 -0.76 2.95; C8 3.44 0.18 2.81; H9 3.55 0.06 3.92; H10 3.08 1.21 2.67; C11 4.79 -0.01 2.17; H12 5.59 0.65 2.54; C13 5.17 -1.33 1.73; H14 6.25 -1.60 1.86; C15 -0.24 -2.11 1.72; O16 -0.37 -2.93 2.57; C17 -1.32 0.14 3.10; O18 -2.15 0.24 3.91; C19 0.53 1.96 2.05; O20 0.99 2.66 2.89; Ru(s) 1.94 0.32 -0.21; Ru(s) 0.16 -1.83 -0.23; Ru(s) -0.08 2.07 0.08; Ru(s) -1.91 -0.09 0.05; Ru(s) 2.77 -2.15 0.15; Ru(s) 4.59 -0.02 0.04; Ru(s) 6.56 -1.76 -0.25"}}, "notes": ["Whatever has over nine atoms other than H is in a wider cell than the rest. Each energy is taken against its own cell's clean slab."], "doubts": ["Some of these results are doubtful; see the notes after them."], "notes_on_the_results": {"doubts": ["Ru(cyclo[CH2CHCHCHCHCH])(CO)3* has a ring that lies on the slab, and holds its Ru by only one carbon, so it's well on the way to splitting.", "Ru(CO)3* has a ligand that touches its Ru only by another atom than the usual C, which is 2.82 Å away."]}, "run_times": ["a search for a fragment's poses with the learned potential PET-MAD (116 atoms): 1,095 s on 16 vCPUs (AMD EPYC).", "a search for a step's saddles with the learned potential PET-MAD, 2 runs (116 atoms): 1,717 to 3,538 s each on 16 vCPUs (Intel Xeon).", "rev-vdW-DF2 search for a saddle and its ends in our DFT code, with the learned potential PET-MAD choosing the steps, 3 runs (116 atoms): 974 to 2,723 s each on 16 vCPUs (AMD EPYC, Intel Xeon).", "rev-vdW-DF2 relaxation of a slab in our DFT code (96 atoms): 107 s on 16 vCPUs (Intel Xeon).", "rev-vdW-DF2 single point on a slab in our DFT code, with a search for lower electronic states, 3 runs (96 to 116 atoms): 45 to 683 s each on 16 vCPUs (AMD EPYC, Intel Xeon).", "r²SCAN+rVV10 single point on a slab in our DFT code, with a search for lower electronic states, 2 runs (96 to 116 atoms): 309 to 422 s each on 16 vCPUs (AMD EPYC, Intel Xeon).", "optB88-vdW single point on a slab in our DFT code, with a search for lower electronic states, 2 runs (96 to 116 atoms): 58 to 147 s each on 16 vCPUs (AMD EPYC, Intel Xeon).", "RPBE single point on a slab in our DFT code, with a search for lower electronic states, 2 runs (96 to 116 atoms): 39 to 52 s each on 16 vCPUs (AMD EPYC).", "searches for saddles and their ends with a learned potential, and not DFT (116 atoms): 41 s on one shared H100.", "rev-vdW-DF2 force constants of an adsorbate by finite differences in our DFT code, 4 runs (116 atoms): 1,081 to 2,411 s each on 16 vCPUs (AMD EPYC, Intel Xeon)."]}